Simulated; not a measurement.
{"formula": "Sc2I2Cl", "space_group": "C2/m", "property": "orbital make-up of the electronic states", "method": {"name": "r²SCAN+rVV10, with Löwdin's projections of the states", "program": "our DFT code", "known_error": "In our tests on 61 crystals, our DFT code and VASP agreed within 0.05 eV on a centre and 1 point on a share nine times in ten, but another choice of orbitals often changes a share by 10 to 60% of itself, and typically moves a centre by 0.1 eV, or by 0.3 for an early metal's d and 0.7 for a metal's p."}, "notes": ["Our DFT code projects the states on free atoms' orbitals, made orthogonal by Löwdin's method, and our own script averages over energy, so counts and shares are approximate.", "A shell's centre is the mean energy of the middle 80% of its filled states, over all its element's atoms, and its marks are the means around their 10% and 90% points. Its count includes its share of the bonds, so a formally empty shell has one too.", "Energies are from the valence-band top, and states are counted down to −17 eV. A shell may have gaps between its marks, so its centre is a mean and needn't be a level. Weight in a distant band can pull a mark far out, and the centre too.", "The shares of the highest filled and the lowest empty state are means over any states that are degenerate with them. Those within 0.3 eV can differ, since a flatter band nearby can outweigh that state.", "The rest of the states lies in shells that aren't named, such as most elements' outer s, or in no orbital, as between the atoms. Most metals' empty p shells aren't projected on, so their neighbours' counts and shares take in part of that weight.", "The d shell of Sc is wide enough to take in part of the neighbours' states, so its weight in the filled states can be too high.", "These states are calculated without spin–orbit coupling, which would split I 5p."], "caution": "The crystal's structure or ground state is in some doubt; see the notes after the results.", "structure": {"cell": {"a": 17.217, "b": 3.77, "c": 10.749, "beta": 116.21}, "sites": [["Sc", "4i", 0.0535, 0, 0.2385], ["Sc", "4i", 0.4084, 0, -0.0168], ["I", "4i", 0.128, 0, 0.8317], ["I", "4i", 0.3872, 0, 0.5394], ["Cl", "4i", 0.183, 0, 0.1931]], "relaxed_in": "r²SCAN+rVV10", "starting_structure": "a calculated one from the Open Quantum Materials Database"}, "values": {"filled_shells": {"Sc 3d": {"electrons_per_atom": 1.8, "centre_eV": -1.89, "lower_mark_eV": -6.1, "upper_mark_eV": -0.2}, "I 5p": {"electrons_per_atom": 5.3, "centre_eV": -3.7, "lower_mark_eV": -5.1, "upper_mark_eV": -2.5}, "Cl 3p": {"electrons_per_atom": 5.4, "centre_eV": -5.88, "lower_mark_eV": -6.3, "upper_mark_eV": -4.6}}, "shares_within_0.3_eV_of_the_valence_band_top_percent": {"Sc 3d": 86, "I 5p": 5, "Cl 3p": 1, "the rest": 8}, "shares_within_0.3_eV_of_the_conduction_band_bottom_percent": {"Sc 3d": 86, "I 5p": 5, "Cl 3p": 2, "the rest": 7}, "shares_of_the_highest_filled_state_percent": {"Sc 3d": 86, "I 5p": 7, "Cl 3p": 3, "the rest": 4}, "shares_of_the_lowest_empty_state_percent": {"Sc 3d": 84, "I 5p": 6, "Cl 3p": 3, "the rest": 8}}, "ground_state": {"method": "r²SCAN+rVV10", "program": "our DFT code", "energy_above_hull_meV_per_atom": 6, "magnetic_order": "none"}, "notes_on_the_results": {"notes": ["The remaining notes are on the crystal's structure and ground state.", "The crystal's relaxation moved far from the starting structure.", "At its size, the gap in r²SCAN+rVV10 is typically 20 to 40% too narrow, by our tests, and can be under half the real one."]}, "run_times": {"this_property": ["Our DFT code, r²SCAN+rVV10 single point with density of states (10 atoms, 8×8×8 k-mesh, 15×15×15 k-mesh for the density of states): 81 s on 16 vCPUs (AMD EPYC)."]}}